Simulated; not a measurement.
{"material": "P6₃/mcm Sc₅Si₃(0001) on R-3m Sb(0001)", "family": "joints between two conductors", "design": {"substrate": "Sb", "film": "Sc5Si3", "fit": 1}, "method": "One abrupt interface between two stoichiometric slabs in vacuum, at 0 K, with the film strained to the substrate. Indices are on the axes of each space group's standard setting. Each crystal was relaxed beforehand in r²SCAN+rVV10 in VASP. The learned potential PET-MAD ranked its faces and endings, and with D3 chose the arrangement, and but for magnetic metals and some other magnets set the film's thinning and inner displacements and each slab's far face, which DFT holds as they are. r²SCAN+rVV10 in our DFT code (PAW, 480 eV, dipole correction) relaxed up to 6 Å on each side of the interface, and the same atoms of each slab alone, for up to three pairs of endings. The values are those of the pair with the highest work of separation less the cost of its two cuts, which is the potential's less what the bare slabs gain in DFT.", "check_against_measurements": {"summary": "The works were compared with published values for 30 pairs. The 6 pairs of solid elements, whose values rest on estimated surface energies, were 0.27 J/m² off (root mean square), but the 24 of a metal on a carbide, nitride or boride, mostly measured as liquid drops and then raised by 28% (the median by which the solid metals' calculated surface energies exceed their liquids' measured surface tensions), were 1.3 J/m² too high on average, and their differences hardly beat predicting none (1.15 against 1.26 J/m²). The work functions of 41 faces, nearly all of elements, were 0.31 eV off, and 0.11 eV too low on average. Works between other compounds, and the distance, are unchecked. About a fifth of the library was added after this comparison: most of its magnets, ordered alloys and semimetals, every crystal of over 24 atoms, and those with Pr, Nd or a noble gas.", "properties": {"work of separation": {"bar": "missed, with an error in a change of 1.18 J/m², against a bar of 0.45 and 1.44 for predicting no change", "least_change_taken_as_resolved": "1.45 J/m²"}, "contact potential": {"bar": "missed, with an error in a change of 0.41 eV, against a bar of 0.30 and 0.82 for predicting no change", "least_change_taken_as_resolved": "0.45 eV"}}}, "warnings": ["Nothing tests how far the two crystals would react in time, or whether this interface could be grown. Other faces, endings or oxygen contents can give very different values."], "caution": "Some of these results are doubtful; see the notes after them.", "substrate": {"formula": "Sb", "space_group": "R-3m", "lattice_lengths_A": [4.33, 4.33, 11.337], "face": "(0001)", "cells_in_the_ending": 1, "outer_planes_before_relaxing": "Sb, Sb at 1.5 Å", "bare_work_function_eV": 4.28}, "film": {"formula": "Sc5Si3", "space_group": "P6_3/mcm", "lattice_lengths_A": [7.882, 7.882, 5.826], "face": "(0001)", "cells_in_the_ending": 1, "outer_planes_before_relaxing": "Sc₂, Sc₃Si₃ at 1.5 Å, Sc₂ at 2.9 Å", "on_the_relaxed_bare_face": "each element's outermost atom lies at a depth of 0.0 Å for Sc and 1.3 Å for Si", "note": "The lattice lengths are the unstrained crystal's, and the bare levels the strained film's.", "bare_work_function_eV": 2.57}, "fit": "1 cell of Sc₅Si₃(0001) on 3 of Sb(0001), with [11-20] along [10-10], in 48.7 Å² and 56 atoms; the film is strained by −4.9% and −4.9% in the plane and +2.4% along its normal", "values": {"work_of_separation_J_per_m2": 2.13, "shortest_distance_across_A": 2.75, "contact_potential_eV": -1.7}, "standard_errors": {}, "definitions": {"work_of_separation_J_per_m2": "The energy to part the interface into two relaxed slabs, with the film still strained.", "shortest_distance_across_A": "The shortest distance between an atom of the substrate and one of the film.", "contact_potential_eV": "The film's work function less the substrate's, on the bare faces that join."}, "search": ["the learned potential PET-MAD, with D3's dispersion, relaxed 48 placings of 3 pairs of endings, and has a work of separation of 2.27 J/m² for this one", "Sb ends, before relaxing and in one cell of its face, in Sb, Sb at 1.5 Å", "Sc₅Si₃ ends, before relaxing and in one cell of its face, in Sc₂, Sc₃Si₃ at 1.5 Å, Sc₂ at 2.9 Å"], "other_endings": ["in the same DFT with Sc₅Si₃ ending in Sc, Sc₃Si₃ at 1.5 Å, Sc₂ at 2.9 Å (the cut goes through a plane of Sc₂, and leaves it partly filled, with Sc), which ranks 0.62 J/m² behind: contact potential −1.68 eV and work of separation 1.51 J/m², with a bare work function of 2.60 eV for Sc₅Si₃ and Sc–Sb nearest across (its joined cell's furthest atom, of Sb, moved 1.35 Å; less sure, for a rearranged joined cell)", "in the same DFT with Sc₅Si₃ ending in Sc₃Si₃, Sc₂ at 1.5 Å, Sc₃Si₃ at 2.9 Å, which ranks 0.89 J/m² behind: contact potential −0.10 eV and work of separation 1.23 J/m², with a bare work function of 4.18 eV for Sc₅Si₃ and Sc–Sb nearest across (its joined cell's furthest atom, of Sb, moved 0.37 Å)"], "bonding": "shortest distance across 2.75 Å (Sc–Sb, the film's atom first); contacts within 1.17 times their covalent radii and 0.7 Å of both atoms' shortest: Sc–Sb 30.8 per nm² at 2.75–3.22 Å", "structure": {"cell_A": [[0.0, 7.499, 0.0], [-6.494, -3.75, 0.0], [0.0, 0.0, 38.4]], "symbols": "Sb Sb Sb Sb Sb Sb Sb Sb Sb Sb Sb Sb Sb Sb Sb Sb Sb Sb Sb Sb Sb Sb Sb Sb Sc Sc Sc Si Si Si Sc Sc Sc Sc Sc Si Si Si Sc Sc Sc Sc Sc Si Si Si Sc Sc Sc Sc Sc Si Si Si Sc Sc", "substrate_atoms": 24, "positions_from_the_learned_potential_A": [[-4.33, 0.01, 6.88], [-2.16, 1.25, 8.38], [-4.32, 2.5, 10.7], [-2.16, 3.75, 12.19], [-2.16, 1.25, 14.45], [-4.33, 2.49, 15.96], [-4.34, -0.85, 18.58], [-2.16, 1.18, 19.61], [-6.49, -3.74, 6.88], [-4.33, -2.49, 8.38], [-6.49, -1.25, 10.7], [-4.33, -0.0, 12.19], [-4.33, 5.0, 14.45], [-0.01, 2.48, 15.94], [-6.21, -3.37, 18.35], [-4.33, 3.4, 20.58], [-2.16, 3.75, 6.88], [-6.49, 1.25, 8.38], [-2.16, -1.25, 10.7], [-0.0, 7.5, 12.19], [-6.49, 1.25, 14.45], [-2.15, 6.23, 15.95], [-2.42, 4.12, 18.35], [-6.48, 1.18, 19.61], [-5.98, 3.4, 31.52], [-4.33, 0.53, 31.52], [-2.67, 3.4, 31.52], [-1.82, 0.99, 31.44], [-4.33, -2.16, 31.46], [-0.34, 4.74, 31.46], [-6.49, -1.3, 30.2], [-2.16, 6.18, 30.2], [-2.77, 1.54, 28.65], [-4.33, 4.24, 28.65], [-5.89, 1.54, 28.65], [-0.42, 0.19, 28.68], [-4.33, -0.54, 28.67], [-1.74, 3.93, 28.67], [-2.16, 6.19, 27.2], [-6.49, -1.31, 27.2], [-5.88, 3.32, 25.78], [-4.32, 0.65, 25.64], [-2.77, 3.32, 25.78], [-1.73, 0.93, 25.71], [-4.32, -2.07, 25.72], [-0.42, 4.68, 25.72], [-0.06, 2.44, 24.19], [-2.09, 6.18, 24.19], [-2.75, 1.51, 22.63], [-4.32, 4.21, 23.19], [-5.89, 1.51, 22.64], [-0.43, 0.19, 22.78], [-4.32, -0.6, 22.82], [-1.71, 3.93, 22.76], [-2.48, 5.97, 20.95], [-6.18, -1.52, 20.97]], "relaxed_positions_A": [[-4.33, 0.01, 6.88], [-2.16, 1.25, 8.38], [-4.32, 2.5, 10.7], [-2.16, 3.75, 12.19], [-2.16, 1.25, 14.45], [-4.33, 2.47, 15.97], [-4.33, -0.9, 18.6], [-2.08, 1.21, 19.66], [-6.49, -3.74, 6.88], [-4.33, -2.49, 8.38], [-6.49, -1.25, 10.7], [-4.33, 0.0, 12.19], [-4.33, 5.0, 14.45], [-0.02, 2.5, 15.96], [-6.19, -3.34, 18.38], [-4.33, 3.42, 20.6], [-2.16, 3.75, 6.88], [-6.49, 1.25, 8.38], [-2.16, -1.25, 10.7], [0.0, 7.5, 12.19], [-6.49, 1.25, 14.45], [-2.15, 6.25, 15.97], [-2.44, 4.11, 18.39], [-6.54, 1.21, 19.62], [-5.97, 3.4, 31.61], [-4.32, 0.53, 31.61], [-2.66, 3.4, 31.61], [-1.81, 0.99, 31.52], [-4.32, -2.16, 31.54], [-0.33, 4.74, 31.55], [-6.48, -1.3, 30.29], [-2.15, 6.19, 30.29], [-2.76, 1.54, 28.74], [-4.32, 4.24, 28.74], [-5.88, 1.54, 28.74], [-0.41, 0.19, 28.77], [-4.32, -0.54, 28.76], [-1.73, 3.93, 28.76], [-2.15, 6.19, 27.29], [-6.48, -1.31, 27.29], [-5.88, 3.33, 25.85], [-4.32, 0.66, 25.7], [-2.75, 3.33, 25.86], [-1.72, 0.92, 25.77], [-4.31, -2.05, 25.76], [-0.42, 4.67, 25.79], [-0.08, 2.45, 24.23], [-2.06, 6.19, 24.23], [-2.73, 1.52, 22.64], [-4.31, 4.22, 23.23], [-5.9, 1.51, 22.63], [-0.43, 0.19, 22.76], [-4.31, -0.59, 22.87], [-1.7, 3.94, 22.75], [-2.52, 5.98, 20.98], [-6.13, -1.5, 21.0]], "largest_force_eV_per_A": 0.027}, "notes_on_the_results": {"warnings": ["Sb has few states at its Fermi level, which its faces, strain or doping can therefore move, and it's calculated without spin–orbit coupling.", "The joined cell has rearranged, moving an atom of Sb in Sb by 1.8 Å, and another search could end elsewhere."]}, "run_times": ["structure search with the learned potential PET-MAD and D3 (56 atoms): 155 s on 16 vCPUs (AMD EPYC).", "r²SCAN+rVV10 relaxation of a slab in our DFT code, 7 runs (24 to 56 atoms): 62 to 267 s each on 16 vCPUs (Intel Xeon).", "r²SCAN+rVV10 single point of a slab in our DFT code, 7 runs (24 to 56 atoms): 101 to 503 s each on 16 vCPUs (Intel Xeon)."]}